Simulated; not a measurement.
{"formula": "InAs", "space_group": "P6_3mc", "property": "self-trapping of a carrier as a small polaron", "of": {"carrier": "electron"}, "method": {"name": "r²SCAN+rVV10 supercell at one k-point, searched from several distortions in PBEsol, with the carrier's self-interaction avoided by taking its energy from an orbital of the distorted, neutral cell and its forces from a run with a twentieth of it", "program": "VASP 6.6.1, with our DFT code for the permittivities", "known_error": "In 34 cases in oxides and halides, of which only three were free holes, it agreed with measurement on whether a carrier traps itself."}, "notes": ["A starting distortion around a single atom was calculated for In, and for no other element."], "caution": "The crystal's structure or ground state is in some doubt; see the notes after the results.", "values": {"trapping_energy_eV": 0.0}, "structure": {"cell": {"a": 4.291, "c": 7.054}, "sites": [["In", "2b", "1/3", "2/3", 0], ["As", "2b", "1/3", "2/3", 0.3743]], "relaxed_in": "r²SCAN+rVV10", "starting_structure": "a calculated one from the Open Quantum Materials Database"}, "ground_state": {"method": "r²SCAN+rVV10", "program": "our DFT code", "energy_above_hull_meV_per_atom": 7, "magnetic_order": "none"}, "notes_on_the_results": {"notes": ["The supercell has 48 atoms, and its images lie 11.1 Å apart. In that cell, at one mean-value k-point, away from Γ, VASP relaxed two starting distortions with PBEsol, in which none bound the electron, and then the likeliest of them with r²SCAN+rVV10. In r²SCAN+rVV10, at that k-point, the undistorted cell's lowest empty orbital is 57% on As and 43% on In, counting only what lies within spheres about the atoms, which would miss much of it if it is s-like.", "No self-trapped electron was found. From the likeliest starting structure it spread too far to count as localised in both functionals, even when the forces that it exerts on the atoms were artificially increased. So the trapping energy is given as 0. A large polaron, wider than the cell, isn't ruled out.", "The remaining notes are on the crystal's structure and ground state.", "The crystal lies 7 meV per atom above another structure of this formula, a measured one (COD 1537448) in space group F-43m.", "In r²SCAN+rVV10, a gap as narrow as this crystal's is often half the real one, or less."]}, "run_times": {"this_property": ["Our DFT code, r²SCAN single point, 2 runs (4 atoms): 6 s (108 k-points) and 10 s (486 k-points) on 4 vCPUs (Intel Xeon).", "Our DFT code, r²SCAN single point with band energies, 2 runs (4 atoms, 245 k-points): 6 s (bands at 3 k-points) and 14 s (bands at 112 k-points) on 4 vCPUs (Intel Xeon).", "Our DFT code, r²SCAN DFPT permittivity and Born charges with their ground state (4 atoms, 75 k-points): 95 s on 4 vCPUs (AMD EPYC).", "Our DFT code, r²SCAN DFPT Γ-point phonons with their ground state (4 atoms, 75 k-points): 3.8 min on 4 vCPUs (AMD EPYC)."]}}